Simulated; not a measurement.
{"series": "Monolayers of SnS's type, with Sn and X", "what_changes": "the element X", "about": "These values are gathered from the members' own records, and the series may have further members that aren't given here. A pair of members is compared in the methods that have both. The methods disagree on it if two put it in opposite orders, each by more than any stated margin, and it's otherwise too close to tell if one is within that margin. Signs are counted likewise. A percentage is null where the mean size is within the margin. Agreement between methods doesn't show that they're right.", "quantities": [{"quantity": "the size of the polarisation along x, in pC/m", "methods_and_checks": ["Plane-wave PAW DFT in VASP, for free-standing layers with static nuclei, each in its method's own structure. Any values in HSE06 or the RPA are instead single points on the r²SCAN+rVV10 structures. Each layer's type of structure is assumed, and it may never have been made in that form. The layer has two puckered planes, in a rectangular cell of 4 atoms. Its polar shift is the metals' along x (armchair), against the chalcogens that they face across the layer. The barrier is the top of the path over the polar form, with that form's lattice held. A free lattice could instead turn its polar axis by way of the form with the shift along the diagonal, which lies far lower. Polarisations, energies and gaps weren't checked against measurements. r²SCAN+rVV10's polar displacements are 21% off those measured in bulk crystals."], "members": [{"member": "SnS", "r²SCAN+rVV10": 343.0, "r²SCAN": 385.0, "PBEsol": 138.0, "LDA": 113.0}, {"member": "SnSe", "r²SCAN+rVV10": 306.0, "r²SCAN": 348.0, "PBEsol": 0.0, "LDA": 0.0}, {"member": "SnTe", "note": "In r²SCAN+rVV10 and r²SCAN its energies are single points with 20×20 k-points, which is finer than in most cases. Its HSE06 values are at 500 eV and 10×10 k-points, which is finer than in most cases.", "r²SCAN+rVV10": 224.0, "r²SCAN": 269.0, "PBEsol": 0.0, "LDA": 0.0}], "agreement": {"margin": 2.0, "all methods": {"on_each_member's_sign": {"agree": 1, "disagree": 0, "too_close_to_tell": 2}, "on_each_pair's_order": {"agree": 2, "disagree": 0, "too_close_to_tell": 1}}, "r²SCAN against r²SCAN+rVV10": {"on_each_member's_sign": {"agree": 3, "disagree": 0}, "on_each_pair's_order": {"agree": 3, "disagree": 0}, "mean_difference": 43.0, "mean_absolute_difference_as_percent_of_the_mean_size": 14.8, "mean_absolute_difference_in_changes_between_members_as_percent_of_their_mean_size": 2.5}, "PBEsol against r²SCAN+rVV10": {"on_each_member's_sign": {"agree": 1, "disagree": 0, "too_close_to_tell": 2}, "on_each_pair's_order": {"agree": 2, "disagree": 0, "too_close_to_tell": 1}, "mean_difference": -245.0, "mean_absolute_difference_as_percent_of_the_mean_size": 84.2, "mean_absolute_difference_in_changes_between_members_as_percent_of_their_mean_size": 84.9}, "LDA against r²SCAN+rVV10": {"on_each_member's_sign": {"agree": 1, "disagree": 0, "too_close_to_tell": 2}, "on_each_pair's_order": {"agree": 2, "disagree": 0, "too_close_to_tell": 1}, "mean_difference": -253.0, "mean_absolute_difference_as_percent_of_the_mean_size": 87.1, "mean_absolute_difference_in_changes_between_members_as_percent_of_their_mean_size": 68.9}}}, {"quantity": "the barrier to uniform reversal with the lattice held, in meV per cell"}, {"quantity": "the energy with no polar shift over the polar form's, on that form's lattice, in meV per cell", "methods_and_checks": ["Plane-wave PAW DFT in VASP, for free-standing layers with static nuclei, each in its method's own structure. Any values in HSE06 or the RPA are instead single points on the r²SCAN+rVV10 structures. Each layer's type of structure is assumed, and it may never have been made in that form. The layer has two puckered planes, in a rectangular cell of 4 atoms. Its polar shift is the metals' along x (armchair), against the chalcogens that they face across the layer. The barrier is the top of the path over the polar form, with that form's lattice held. A free lattice could instead turn its polar axis by way of the form with the shift along the diagonal, which lies far lower. Polarisations, energies and gaps weren't checked against measurements. r²SCAN+rVV10's polar displacements are 21% off those measured in bulk crystals."], "members": [{"member": "SnS", "r²SCAN+rVV10": 124.56, "r²SCAN": 232.14, "PBEsol": 2.2, "LDA": 0.85}, {"member": "SnSe", "r²SCAN+rVV10": 77.41, "r²SCAN": 152.32, "PBEsol": 0.0, "LDA": 0.0}, {"member": "SnTe", "note": "In r²SCAN+rVV10 and r²SCAN its energies are single points with 20×20 k-points, which is finer than in most cases. Its HSE06 values are at 500 eV and 10×10 k-points, which is finer than in most cases.", "r²SCAN": 38.12, "PBEsol": 0.0, "LDA": 0.0}]}, {"quantity": "the polar shift along x, in Å", "methods_and_checks": ["Plane-wave PAW DFT in VASP, for free-standing layers with static nuclei, each in its method's own structure. Any values in HSE06 or the RPA are instead single points on the r²SCAN+rVV10 structures. Each layer's type of structure is assumed, and it may never have been made in that form. The layer has two puckered planes, in a rectangular cell of 4 atoms. Its polar shift is the metals' along x (armchair), against the chalcogens that they face across the layer. The barrier is the top of the path over the polar form, with that form's lattice held. A free lattice could instead turn its polar axis by way of the form with the shift along the diagonal, which lies far lower. Polarisations, energies and gaps weren't checked against measurements. r²SCAN+rVV10's polar displacements are 21% off those measured in bulk crystals."], "members": [{"member": "SnS", "r²SCAN+rVV10": 0.427, "r²SCAN": 0.511, "PBEsol": 0.146, "LDA": 0.115}, {"member": "SnSe", "r²SCAN+rVV10": 0.364, "r²SCAN": 0.443, "PBEsol": 0.007, "LDA": 0.003}, {"member": "SnTe", "note": "In r²SCAN+rVV10 and r²SCAN its energies are single points with 20×20 k-points, which is finer than in most cases. Its HSE06 values are at 500 eV and 10×10 k-points, which is finer than in most cases.", "r²SCAN+rVV10": 0.221, "r²SCAN": 0.289, "PBEsol": 0.0, "LDA": 0.001}], "agreement": {"margin": 0.01, "all methods": {"on_each_member's_sign": {"agree": 1, "disagree": 0, "too_close_to_tell": 2}, "on_each_pair's_order": {"agree": 2, "disagree": 0, "too_close_to_tell": 1}}, "r²SCAN against r²SCAN+rVV10": {"on_each_member's_sign": {"agree": 3, "disagree": 0}, "on_each_pair's_order": {"agree": 3, "disagree": 0}, "mean_difference": 0.077, "mean_absolute_difference_as_percent_of_the_mean_size": 22.8, "mean_absolute_difference_in_changes_between_members_as_percent_of_their_mean_size": 7.8}, "PBEsol against r²SCAN+rVV10": {"on_each_member's_sign": {"agree": 1, "disagree": 0, "too_close_to_tell": 2}, "on_each_pair's_order": {"agree": 2, "disagree": 0, "too_close_to_tell": 1}, "mean_difference": -0.286, "mean_absolute_difference_as_percent_of_the_mean_size": 84.9, "mean_absolute_difference_in_changes_between_members_as_percent_of_their_mean_size": 66.0}, "LDA against r²SCAN+rVV10": {"on_each_member's_sign": {"agree": 1, "disagree": 0, "too_close_to_tell": 2}, "on_each_pair's_order": {"agree": 2, "disagree": 0, "too_close_to_tell": 1}, "mean_difference": -0.298, "mean_absolute_difference_as_percent_of_the_mean_size": 88.2, "mean_absolute_difference_in_changes_between_members_as_percent_of_their_mean_size": 68.4}}}, {"quantity": "the gap, in eV", "methods_and_checks": ["Plane-wave PAW DFT in VASP, for free-standing layers with static nuclei, each in its method's own structure. Any values in HSE06 or the RPA are instead single points on the r²SCAN+rVV10 structures. Each layer's type of structure is assumed, and it may never have been made in that form. The layer has two puckered planes, in a rectangular cell of 4 atoms. Its polar shift is the metals' along x (armchair), against the chalcogens that they face across the layer. The barrier is the top of the path over the polar form, with that form's lattice held. A free lattice could instead turn its polar axis by way of the form with the shift along the diagonal, which lies far lower. Polarisations, energies and gaps weren't checked against measurements. r²SCAN+rVV10's polar displacements are 21% off those measured in bulk crystals."], "members": [{"member": "SnS", "r²SCAN+rVV10": 1.862, "r²SCAN": 1.914, "PBEsol": 1.243, "PBEsol with spin–orbit coupling": 1.178, "LDA": 1.174}, {"member": "SnSe", "r²SCAN+rVV10": 1.376, "r²SCAN": 1.476, "PBEsol": 0.643, "PBEsol with spin–orbit coupling": 0.599, "LDA": 0.598}, {"member": "SnTe", "note": "In r²SCAN+rVV10 and r²SCAN its energies are single points with 20×20 k-points, which is finer than in most cases. Its HSE06 values are at 500 eV and 10×10 k-points, which is finer than in most cases.", "r²SCAN+rVV10": 0.918, "r²SCAN": 1.029, "PBEsol": 0.546, "PBEsol with spin–orbit coupling": 0.428, "LDA": 0.502}], "agreement": {"margin": 0.02, "all methods": {"on_each_member's_sign": {"agree": 3, "disagree": 0}, "on_each_pair's_order": {"agree": 3, "disagree": 0}}, "r²SCAN against r²SCAN+rVV10": {"on_each_member's_sign": {"agree": 3, "disagree": 0}, "on_each_pair's_order": {"agree": 3, "disagree": 0}, "mean_difference": 0.0877, "mean_absolute_difference_as_percent_of_the_mean_size": 6.3, "mean_absolute_difference_in_changes_between_members_as_percent_of_their_mean_size": 6.3}, "PBEsol against r²SCAN+rVV10": {"on_each_member's_sign": {"agree": 3, "disagree": 0}, "on_each_pair's_order": {"agree": 3, "disagree": 0}, "mean_difference": -0.575, "mean_absolute_difference_as_percent_of_the_mean_size": 41.5, "mean_absolute_difference_in_changes_between_members_as_percent_of_their_mean_size": 38.2}, "PBEsol with spin–orbit coupling against r²SCAN+rVV10": {"on_each_member's_sign": {"agree": 3, "disagree": 0}, "on_each_pair's_order": {"agree": 3, "disagree": 0}, "mean_difference": -0.65, "mean_absolute_difference_as_percent_of_the_mean_size": 46.9, "mean_absolute_difference_in_changes_between_members_as_percent_of_their_mean_size": 30.4}, "LDA against r²SCAN+rVV10": {"on_each_member's_sign": {"agree": 3, "disagree": 0}, "on_each_pair's_order": {"agree": 3, "disagree": 0}, "mean_difference": -0.627, "mean_absolute_difference_as_percent_of_the_mean_size": 45.3, "mean_absolute_difference_in_changes_between_members_as_percent_of_their_mean_size": 38.3}}}]}